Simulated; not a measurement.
{"formula": "Cu2ZnSiS4", "space_group": "Pmn2_1", "property": "point defect", "of": {"defect": "Mn on Zn's site"}, "method": {"name": "HSE06 supercell at one k-point, with the atoms held where r²SCAN left them after a search in PBEsol, and corrected for its size", "program": "VASP 6.6.1, with our DFT code for the band gap and the permittivities, and pydefect 0.10.1 for the correction", "known_error": "Twelve levels of V to Ni in five semiconductors, none an oxide or halide, lay 0.2 eV too near the valence band on average and up to 0.75."}, "notes": ["Charges from +3 to −1 were calculated, in a supercell of 64 atoms whose images lie 11.5 Å apart. There, at one mean-value k-point, away from Γ, VASP relaxed 23 defect structures with PBEsol, and then, with r²SCAN, the best at each charge that the defect held. A relaxation stops, often at its first step in the second functional, once it is predicted to gain under 4 meV more in the first or 8 meV in the second, and that gain is counted. One that runs out of steps may have up to 50 meV left. The size correction (after Kumagai and Oba) uses a static permittivity of 8.2 to 9.2 by axis.", "Where Mn has a partly filled d or f shell, its levels are less sure, since its structures and spins are r²SCAN's, and a hybrid too can misplace such a shell.", "Only the nearest neighbours are listed, so longer bonds may be left out.", "The remaining notes are on the crystal's structure and ground state.", "r²SCAN puts Cu's and Ag's filled d levels too high, so such a compound's gap is typically 0.6 to 1.1 eV too narrow, and can close."], "caution": "Some of these results are doubtful; see the notes after them.", "structure": {"cell": {"a": 7.311, "b": 6.41, "c": 6.116}, "sites": [["Cu", "4b", 0.248, 0.1717, 0], ["Zn", "2a", 0, 0.3483, 0.4908], ["Si", "2a", 0, 0.6702, 0.9897], ["S", "2a", 0, 0.3553, 0.8738], ["S", "2a", 0, 0.6804, 0.3405], ["S", "4b", 0.2371, 0.8341, 0.8712]], "relaxed_in": "r²SCAN", "starting_structure": "a measured one from the Crystallography Open Database"}, "values": {"host_band_gap_eV": 2.67, "stable_charges": [0], "transition_levels": []}, "ground_state": {"method": "r²SCAN", "program": "our DFT code", "energy_above_hull_meV_per_atom": 0, "magnetic_order": "none"}, "notes_on_the_results": {"notes": ["VASP then ran HSE06 on two of the defect's structures and on the perfect cell, with the atoms held. Those are the states that were stable in r²SCAN or might become so, and the hybrid hasn't tested any other charge. The valence-band top is the perfect cell's highest level, moved by r²SCAN's step from its k-point to the true top, and the gap of 2.7 eV is HSE06's by our DFT code.", "The defect is neutral at every Fermi level, with no level found in the gap. No positive state was found to be stable in the gap. No negative state was found to be stable in the gap (though the crossing (0/−1) lies only 0.28 eV inside the conduction band).", "Counting from the valence-band top, the study from r²SCAN's energies, in the same gap, has no level in the gap.", "At a charge of 0, with five unpaired electrons and 97% of the atoms' spin on one Mn, it has 4 S at 2.40 to 2.43 Å, where Zn had 4 S at 2.32 to 2.37 Å.", "HSE06 often makes so wide a gap too narrow, by a few tenths of an eV or, in the widest, by over 2 eV, so levels may lie further from one edge or both than is given, and one just inside the true gap may be missed.", "Another form of this crystal is 2 meV per atom lower, so this one may be unstable to a distortion that this supercell can't hold."]}, "run_times": {"this_property": ["Our DFT code, r²SCAN single point (16 atoms, 36 k-points): 14 s on 4 vCPUs (AMD EPYC).", "Our DFT code, HSE06 single point with band energies (16 atoms, 36 k-points, bands at 1 k-point): 91 s on 16 vCPUs (AMD EPYC).", "Our DFT code, r²SCAN single point with band energies (16 atoms, 64 k-points, bands at 4 k-points): 20 s on 4 vCPUs (AMD EPYC).", "Our DFT code, r²SCAN DFPT Γ-point phonons, permittivity and Born charges with their ground state (16 atoms, 54 k-points, 54-point k-mesh for the density and further k-points of its own for the field's response): 68 s on 16 vCPUs (AMD EPYC).", "pydefect, finite-size charge corrections, 24 runs: 2 to 3 s each on 4 vCPUs, summing to 54 s.", "Its runs, timed or not, include those on the perfect crystal, and the semilocal search for the defect's structures."]}}